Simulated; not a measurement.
{"material": "Pm-3m SrTl(111) on Pm-3m NbIr₃(111)", "family": "joints between two conductors", "design": {"substrate": "NbIr3", "film": "SrTl", "fit": 1}, "method": "One abrupt interface between two stoichiometric slabs in vacuum, at 0 K, with the film strained to the substrate. Indices are on the axes of each space group's standard setting. Each crystal was relaxed beforehand in r²SCAN+rVV10 in VASP. The learned potential PET-MAD ranked its faces and endings, and with D3 chose the arrangement, and but for magnetic metals and some other magnets set the film's thinning and inner displacements and each slab's far face, which DFT holds as they are. r²SCAN+rVV10 in our DFT code (PAW, 480 eV, dipole correction) relaxed up to 6 Å on each side of the interface, and the same atoms of each slab alone, for up to three pairs of endings. The values are those of the pair with the highest work of separation less the cost of its two cuts, which is the potential's less what the bare slabs gain in DFT.", "check_against_measurements": {"summary": "The works were compared with published values for 30 pairs. The 6 pairs of solid elements, whose values rest on estimated surface energies, were 0.27 J/m² off (root mean square), but the 24 of a metal on a carbide, nitride or boride, mostly measured as liquid drops and then raised by 28% (the median by which the solid metals' calculated surface energies exceed their liquids' measured surface tensions), were 1.3 J/m² too high on average, and their differences hardly beat predicting none (1.15 against 1.26 J/m²). The work functions of 41 faces, nearly all of elements, were 0.31 eV off, and 0.11 eV too low on average. Works between other compounds, and the distance, are unchecked. About a fifth of the library was added after this comparison: most of its magnets, ordered alloys and semimetals, every crystal of over 24 atoms, and those with Pr, Nd or a noble gas.", "properties": {"work of separation": {"bar": "missed, with an error in a change of 1.18 J/m², against a bar of 0.45 and 1.44 for predicting no change", "least_change_taken_as_resolved": "1.45 J/m²"}, "contact potential": {"bar": "missed, with an error in a change of 0.41 eV, against a bar of 0.30 and 0.82 for predicting no change", "least_change_taken_as_resolved": "0.45 eV"}}}, "warnings": ["Nothing tests whether the two crystals would react, or whether this interface could be grown. Other faces, endings or oxygen contents can give very different values."], "substrate": {"formula": "NbIr3", "space_group": "Pm-3m", "lattice_lengths_A": [3.888, 3.888, 3.888], "face": "(111)", "cells_in_the_ending": 1, "outer_planes_before_relaxing": "NbIr₃, NbIr₃ at 2.2 Å", "bare_work_function_eV": 5.35}, "film": {"formula": "SrTl", "space_group": "Pm-3m", "lattice_lengths_A": [4.033, 4.033, 4.033], "face": "(111)", "cells_in_the_ending": 1, "outer_planes_before_relaxing": "Tl, Sr at 1.2 Å, Tl at 2.3 Å", "note": "The lattice lengths are the unstrained crystal's, and the bare levels the strained film's.", "bare_work_function_eV": 3.67}, "fit": "1 cell of SrTl(111) on 1 of NbIr₃(111), with [01-1] along [10-1], in 26.2 Å² and 34 atoms; the film is strained by −3.6% and −3.6% in the plane and +1.9% along its normal", "values": {"work_of_separation_J_per_m2": 2.93, "shortest_distance_across_A": 2.8, "contact_potential_eV": -1.68}, "standard_errors": {}, "definitions": {"work_of_separation_J_per_m2": "The energy to part the interface into two relaxed slabs, with the film still strained.", "shortest_distance_across_A": "The shortest distance between an atom of the substrate and one of the film.", "contact_potential_eV": "The film's work function less the substrate's, on the bare faces that join."}, "search": ["the learned potential PET-MAD, with D3's dispersion, relaxed 32 placings of 2 pairs of endings, and has a work of separation of 2.84 J/m² for this one", "NbIr₃ ends, before relaxing and in one cell of its face, in NbIr₃, NbIr₃ at 2.2 Å", "SrTl ends, before relaxing and in one cell of its face, in Tl, Sr at 1.2 Å, Tl at 2.3 Å"], "other_endings": ["in the same DFT with SrTl ending in Sr, Tl at 1.2 Å, Sr at 2.3 Å, which ranks 0.46 J/m² behind: contact potential −2.98 eV and work of separation 2.47 J/m² (its joined cell's furthest atom, of Tl, moved 1.14 Å)"], "bonding": "shortest distance across 2.80 Å (Tl–Ir, the film's atom first); contacts within 1.17 times their covalent radii and 0.7 Å of both atoms' shortest: Tl–Ir 11.5 per nm² at 2.80–2.81 Å, Sr–Ir 11.5 per nm² at 3.24–3.25 Å", "structure": {"cell_A": [[5.498, 0.0, 0.0], [-2.749, 4.762, 0.0], [0.0, 0.0, 38.4]], "symbols": "Nb Ir Ir Ir Nb Ir Ir Ir Nb Ir Ir Ir Nb Ir Ir Ir Nb Ir Ir Ir Nb Ir Ir Ir Sr Tl Sr Tl Sr Tl Sr Tl Sr Tl", "substrate_atoms": 24, "positions_from_the_learned_potential_A": [[2.75, 1.59, 7.31], [-1.34, 3.95, 7.33], [0.0, 1.62, 7.33], [1.34, 3.95, 7.33], [-0.0, 3.18, 9.45], [4.12, 0.79, 9.5], [2.75, 3.17, 9.5], [1.38, 0.8, 9.5], [0.0, 0.0, 11.75], [1.37, 2.38, 11.75], [2.75, -0.0, 11.75], [-1.37, 2.38, 11.75], [2.75, 1.59, 13.95], [-1.38, 3.97, 13.99], [0.0, 1.58, 13.99], [1.38, 3.97, 13.99], [0.0, 3.18, 16.28], [4.13, 0.79, 16.23], [2.75, 3.18, 16.23], [1.37, 0.79, 16.23], [2.75, 4.76, 18.45], [1.37, 2.38, 18.44], [0.0, 4.76, 18.44], [4.12, 2.38, 18.44], [-0.01, 3.16, 31.09], [2.74, 4.76, 29.84], [2.74, 1.57, 28.66], [-0.01, 3.17, 27.55], [2.74, 4.75, 26.28], [2.75, 1.58, 24.91], [-0.0, 3.17, 24.0], [2.74, 4.76, 22.71], [2.74, 1.58, 21.19], [-0.01, 3.17, 20.74]], "relaxed_positions_A": [[2.75, 1.59, 7.31], [-1.34, 3.95, 7.33], [0.0, 1.62, 7.33], [1.34, 3.95, 7.33], [-0.0, 3.18, 9.45], [4.12, 0.79, 9.5], [2.75, 3.17, 9.5], [1.38, 0.8, 9.5], [0.0, 0.0, 11.75], [1.37, 2.38, 11.75], [2.75, 0.0, 11.75], [-1.37, 2.38, 11.75], [2.75, 1.58, 13.96], [-1.37, 3.96, 13.99], [0.0, 1.59, 13.99], [1.38, 3.96, 13.99], [0.0, 3.17, 16.32], [4.14, 0.78, 16.23], [2.75, 3.19, 16.23], [1.36, 0.78, 16.23], [2.76, 4.75, 18.44], [1.39, 2.37, 18.43], [0.0, 4.77, 18.44], [4.12, 2.37, 18.44], [-0.03, 3.18, 31.2], [2.72, 4.77, 29.95], [2.73, 1.59, 28.77], [-0.02, 3.18, 27.66], [2.73, 4.77, 26.39], [2.72, 1.6, 25.03], [-0.01, 3.18, 24.06], [2.76, 4.75, 22.91], [2.76, 1.58, 21.27], [0.02, 3.16, 20.75]], "largest_force_eV_per_A": 0.025}, "run_times": ["structure search with the learned potential PET-MAD and D3 (34 atoms): 142 s on 16 vCPUs (AMD EPYC).", "r²SCAN+rVV10 relaxation of a slab in our DFT code, 3 runs (24 to 34 atoms): 27 to 91 s each on 16 vCPUs (AMD EPYC, Intel Xeon).", "r²SCAN+rVV10 single point of a slab in our DFT code, 5 runs (10 to 34 atoms): 9 to 128 s each on 16 vCPUs (AMD EPYC, Intel Xeon).", "r²SCAN+rVV10 relaxation of a slab in our DFT code, 2 runs (10 atoms): 16 to 43 s each on 16 vCPUs (AMD EPYC, Intel Xeon)."]}